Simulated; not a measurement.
{"formula": "Mg3Pt2Hg", "space_group": "P4/mmm", "property": "plasma frequency and Fermi velocity", "method": {"name": "r²SCAN", "program": "The DFT code and BoltzTraP2 26.3.1", "known_error": "In our tests on 28 metals, its plasma frequencies missed the measured ones by 13% in the median and were mostly too high, most of all in the magnets Fe and FeSn, at 1.7 and 2.6 times the measured."}, "notes": ["BoltzTraP2 interpolated the bands from 1224 irreducible k-points. The sums over the Fermi surface are at 300 K, without spin–orbit coupling. The plasma frequency is Drude's, unscreened. All electrons are taken to have one mean free path λ, which isn't calculated. Correlations that make electrons heavier are left out."], "values": {"plasma_frequency_eV": 7.18, "rms_fermi_velocity_1e5_m_per_s": 11.4, "resistivity_times_mean_free_path_1e-16_ohm_m2": 11.5, "lowest_plasma_frequency_eV": 6.7, "highest_plasma_frequency_eV": 8.06, "resistivity_times_mean_free_path_along_best_axis_1e-16_ohm_m2": 9.84, "resistivity_times_mean_free_path_along_worst_axis_1e-16_ohm_m2": 12.6}, "structure": {"cell": {"a": 3.057, "c": 10.99}, "sites": [["Mg", "1a", 0, 0, 0], ["Mg", "2g", 0, 0, 0.3024], ["Pt", "2h", 0.5, 0.5, 0.1546], ["Hg", "1d", 0.5, 0.5, 0.5]], "relaxed_in": "r²SCAN", "starting_structure": "a calculated one, made by putting other elements into a structure from the Materials Project or the Crystallography Open Database and relaxing it with the learned potential PET-OMat"}, "ground_state": {"method": "r²SCAN", "program": "dft", "energy_above_hull_meV_per_atom": 4, "magnetic_order": "none"}, "notes_on_the_results": {"notes": ["The plasma frequency is 6.70 eV in the ab plane and 8.06 along c, with a root mean square of 7.18. On their own k-mesh, these sums have 0.26 states per eV and atom at the Fermi level.", "The resistivity times λ is 12.6 × 10⁻¹⁶ Ω m² in the ab plane and 9.84 along c, with a harmonic mean of 11.5."]}, "run_times": {"this_property": ["r²SCAN single point with band energies, 5 runs (6 atoms, 486 k-points): from 15 s to 32 s (both of those: bands at 320 k-points) on 4 vCPUs (Intel Xeon), summing to 1.7 min.", "r²SCAN single point with band energies, 2 runs (6 atoms, 486 k-points): 8 s (bands at 462 k-points) and 14 s (bands at 1,224 k-points) on 16 vCPUs (Intel Xeon).", "BoltzTraP2, band interpolation and Boltzmann transport, 4 runs (6 atoms, 6 bands): from 8 s (198 irreducible k-points) to 13 s (1,224 irreducible k-points) on 4 vCPUs (AMD EPYC), summing to 38 s.", "Together these used 15 vCPU-minutes."]}}